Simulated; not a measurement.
{"formula": "C38H18O12S2", "space_group": "P-1", "property": "spin–orbit splittings at the band edges", "method": {"name": "r²SCAN with spin–orbit coupling", "program": "dft", "known_error": "In our tests on 11 semiconductors with no atom heavier than tellurium, r²SCAN's split-off energies were typically 5% under the measured ones (in Carrier and Wei, arXiv:cond-mat/0403409), while its gaps are usually too narrow, and its spin splittings have had only one test against measurement (Sakano et al., arXiv:1205.3005)."}, "notes": ["The bands, and so the gap, were made self-consistent with spin–orbit coupling, with no atom moved.", "The crystal has an inversion, which with time reversal keeps every level twofold, so no band's spins are split.", "Coordinates of k are in the reciprocal axes of the conventional cell."], "caution": "The crystal's structure or ground state is in some doubt; see the notes after the results.", "structure": {"cell": {"a": 8.315, "b": 8.831, "c": 10.167, "alpha": 97.93, "beta": 103.3, "gamma": 108.96}, "sites": [["C", "2i", 0.0158, 0.3518, 0.3164], ["C", "2i", 0.053, 0.2185, 0.3513], ["C", "2i", 0.0578, 0.3799, 0.7525], ["C", "2i", 0.0748, 0.5811, 0.2067], ["C", "2i", 0.0977, 0.246, 0.7901], ["C", "2i", 0.1118, 0.4462, 0.2397], ["C", "2i", 0.1206, 0.8038, 0.0886], ["C", "2i", 0.1528, 0.4775, 0.6769], ["C", "2i", 0.1658, 0.6732, 0.1276], ["C", "2i", 0.189, 0.185, 0.3099], ["C", "2i", 0.2008, 0.8879, 0.0016], ["C", "2i", 0.2286, 0.2061, 0.749], ["C", "2i", 0.2434, 0.4054, 0.1949], ["C", "2i", 0.2846, 0.2749, 0.2315], ["C", "2i", 0.2919, 0.6263, 0.0799], ["C", "2i", 0.2866, 0.441, 0.6375], ["C", "2i", 0.3198, 0.3045, 0.673], ["C", "2i", 0.3243, 0.8377, 0.9541], ["C", "2i", 0.3729, 0.7092, 0.9927], ["H", "2i", 0.0188, 0.8534, 0.5878], ["H", "2i", 0.1632, 0.9859, 0.9681], ["H", "2i", 0.2242, 0.0854, 0.3425], ["H", "2i", 0.2603, 0.1013, 0.772], ["H", "2i", 0.3595, 0.5156, 0.5787], ["H", "2i", 0.3896, 0.2425, 0.2043], ["H", "2i", 0.3823, 0.898, 0.8807], ["H", "2i", 0.4203, 0.2715, 0.6379], ["H", "2i", 0.4673, 0.6709, 0.9533], ["O", "2i", 0.0083, 0.1573, 0.8689], ["O", "2i", 0.1132, 0.608, 0.643], ["O", "2i", 0.2345, 0.9263, 0.4792], ["O", "2i", 0.329, 0.4945, 0.1141], ["O", "2i", 0.4105, 0.7516, 0.4824], ["O", "2i", 0.4735, 0.9661, 0.6892], ["S", "2i", 0.4052, 0.9114, 0.5376]], "relaxed_in": "r²SCAN+rVV10", "starting_structure": "a measured one from the Crystallography Open Database"}, "values": {"r²SCAN_gap_without_the_coupling_eV": 1.83, "r²SCAN_gap_with_the_coupling_eV": 1.83, "valence_top_at": "near k = (−0.46, 0.33, 0.37)", "conduction_bottom_at": "zone-boundary point k = (0, 0.5, −0.5)", "valence_spin_splitting_meV": 0, "valence_spin_splitting_coefficient_α_eV_Å": 0, "conduction_spin_splitting_meV": 0, "conduction_spin_splitting_coefficient_α_eV_Å": 0}, "ground_state": {"method": "r²SCAN+rVV10", "program": "dft", "energy_above_hull_meV_per_atom": 256, "magnetic_order": "none"}, "notes_on_the_results": {"notes": ["Without the coupling, neither edge is a threefold level that lies clear of the other bands, so no split-off energy is given.", "The remaining notes are on the crystal's structure and ground state.", "In our tests on crystals of molecules, so narrow a gap in r²SCAN+rVV10 was typically 25 to 40% narrower than HSE06's, which may itself be too narrow."]}, "run_times": {"this_property": ["r²SCAN single point, 2 runs (70 atoms): 10 s (18 k-points) and 28 s (72 k-points) on 16 vCPUs (AMD EPYC).", "r²SCAN single point with band energies, 3 runs (70 atoms, 18 k-points): from 11 s (bands at 15 k-points) to 43 s (bands at 97 k-points) on 16 vCPUs, summing to 71 s.", "r²SCAN+SOC single point with band energies (70 atoms, 18 k-points, with a search for the band edges over many further k-points): 91 s on 16 vCPUs (Intel Xeon).", "Together these used 53 vCPU-minutes."]}}